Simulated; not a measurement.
{"formula": "YTiSi", "space_group": "P4/nmm", "property": "a calculation that gave no result", "of": {"calculation": "magnetocrystalline anisotropy", "settings": {"functional": "r2SCAN", "self-consistent": false}}, "method": {"name": "magnetocrystalline anisotropy, for the crystal as relaxed in r²SCAN", "program": "dft"}, "notes": ["The remaining notes are on the crystal's structure and ground state.", "r²SCAN can give a metal moments that are too large, or that the real one lacks, and can choose the wrong order."], "structure": {"origin_choice": 2, "cell": {"a": 4.021, "c": 7.678}, "sites": [["Y", "2c", 0.25, 0.25, 0.3485], ["Ti", "2a", 0.75, 0.25, 0], ["Si", "2c", 0.25, 0.25, 0.7645]], "relaxed_in": "r²SCAN", "starting_structure": "a calculated one from the Materials Project"}, "ground_state": {"method": "r²SCAN", "program": "dft", "energy_above_hull_meV_per_atom": 0, "magnetic_order": "ferromagnetic"}, "notes_on_the_results": {"notes": ["The anisotropy is not settled, since the spins' response to spin–orbit coupling could not be solved."]}, "run_times": {"this_calculation": ["r²SCAN single point with force-theorem magnetic anisotropy, stopped by an error (6 atoms, 405 k-points, spin-polarised): 14 s on 16 vCPUs (Intel Xeon)."]}}